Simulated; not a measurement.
{"formula": "CuAl0.5B0.5Se2", "space_group": "I-42d", "property": "random alloy", "of": {"alloy": "CuAl1-xBxSe2", "x": 0.5}, "method": {"name": "r²SCAN on a special quasirandom cell of 112 atoms, at 0 K and without the entropy of mixing; the gap is HSE06's without spin–orbit coupling, self-consistent on one k-point, plus what a dense mesh adds in the end members, and with degenerate band edges averaged", "program": "The DFT code, and icet 4.0 for the arrangement", "known_error": "In our tests on 14 alloys of tetrahedral semiconductors, the gap (with spin–orbit coupling, where that was calculated) was on average 0.2 eV narrower than the measured one (mostly at low temperature); and outside the nitrides the bowing was on average 0.1 eV off, and usually too small."}, "notes": ["The gap with spin–orbit coupling is HSE06's, less the 0.02 eV that the coupling takes from the end members' gaps in r²SCAN, in proportion.", "The distances are means over each shared site's 4 nearest atoms.", "Our list of phases has no other structure of this formula, so none was compared."], "structure": {"cell": {"a": 5.43, "c": 10.401}, "sites": [["Cu", "4a", 0, 0, 0], [{"Al": 0.5, "B": 0.5}, "4b", 0, 0, 0.5], ["Se", "8d", 0.2743, 0.25, 0.125]], "relaxed_in": "r²SCAN", "starting_structure": "one between the relaxed CuAlSe2 and CuBSe2, both begun in the structure of CuAlSe2, which is a measured one from the Crystallography Open Database"}, "values": {"band_gap_eV": 2.49, "band_gap_with_spin_orbit_eV": 2.47, "gap_type": "direct", "valence_top_at": "Γ", "conduction_bottom_at": "Γ", "bowing_at_this_x_eV": 0.95, "end_members_gaps_in_this_structure_eV": {"CuAlSe2": 2.28, "CuBSe2": 2.39}, "mixing_energy_meV_per_atom": 25.3, "interaction_parameter_eV_per_shared_site": 0.405, "formation_energy_eV_per_atom": -0.444, "density_g_per_cm3": 5.21, "volume_Å3_per_atom": 19.17, "volume_above_vegards_law_percent": 0.0, "mean_nearest_neighbour_distances_Å": {"Al–Se": 2.39, "B–Se": 2.11}}, "ground_state": {"method": "r²SCAN", "program": "dft", "energy_above_hull_meV_per_atom": 46}, "notes_on_the_results": {"notes": ["Two conduction states at Γ cross in this series. One is zinc blende's s-like state, which is the lower of the two in CuAlSe2. The cations' order folds the other to Γ from zinc blende's zone boundary, and it's the lower in CuBSe2, whose least gap needn't be at Γ. This cell's edge is the s-like one, by an unfolding of its semilocal levels onto zinc blende, with the shift that HSE06 gives them in the end members. The bowing is taken between the end members' HSE06 gaps to that same state, which are 2.28 eV in CuAlSe2 and 3.17 in CuBSe2.", "Among measured and predicted phases the hull is of CuAlSe2 (I-42d), Cu3BSe4 (I-42m) and BSe (C2/m), and lies 21 meV per atom below the end members in this structure, from which the mixing energy is taken.", "The structure is the supercell's average, in CuAlSe2's symmetry, and the atoms lie up to 0.34 Å from its sites. A learned potential took the relaxation's first steps, and DFT finished it.", "The formation energy is relative to fcc Cu, fcc Al, α-rhombohedral B and trigonal Se."]}, "run_times": {"this_property": ["r²SCAN single point, 7 runs (8 atoms): from 6 s (245 k-points) to 24 s (288 k-points) on 4 vCPUs, summing to 97 s.", "r²SCAN relaxation, 3 runs (8 atoms, 75 k-points): from 11 s to 16 s (both of those: 4 steps) on 4 vCPUs, summing to 40 s.", "r²SCAN relaxation (112 atoms, 2×2×2 k-mesh, 4 steps): 3.4 min on 16 vCPUs (AMD EPYC).", "r²SCAN single point with band energies, 6 runs (8 atoms): from 6 s (14 k-points, bands at 4 k-points) to 32 s (75 k-points, bands at 61 k-points) on 4 vCPUs, summing to 68 s.", "r²SCAN single point with band energies (112 atoms, 1 k-point, bands at 1 k-point): 47 s on 16 vCPUs (AMD EPYC).", "The learned potential PET-MAD, first guess at the structure, which DFT may not use (8 atoms): 10 s on 4 vCPUs (Intel Xeon).", "The learned potential PET-MAD, relaxations of the shaken end members, with the choice of their supercell (112 atoms): 36 s on 4 vCPUs (Intel Xeon).", "HSE06 single point with band energies, 4 runs (8 atoms, bands at 4 k-points): from 23 s (14 k-points) to 43 s (5×5×5 k-mesh) on 16 vCPUs (AMD EPYC), summing to 2.1 min.", "icet and the learned potential PET-MAD, search for a special quasirandom structure, and its relaxation to start DFT from (112 atoms): 45 s on 4 vCPUs (Intel Xeon).", "r²SCAN+SOC single point with band energies, 2 runs (8 atoms, 14 k-points, bands at 4 k-points): 17 to 23 s each on 4 vCPUs (AMD EPYC).", "HSE06 single point with unfolded bands (112 atoms, 1 k-point, bands at 1 k-point): 21 min on 32 vCPUs (AMD EPYC).", "HSE06 single point with unfolded bands, 2 runs (8 atoms, 14 k-points, bands at 2 k-points): 19 s to 2.4 min each on 16 vCPUs (Intel Xeon).", "r²SCAN single point with unfolded bands, 3 runs (bands at 2 k-points): from 5 s (8 atoms, 14 k-points) to 7.5 min (112 atoms, 1 k-point) on 16 vCPUs (Intel Xeon), summing to 7.8 min.", "Together these used 16 vCPU-hours.", "Its runs, timed or not, include those on its pure end members."]}}